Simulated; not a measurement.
{"formula": "Ba3Si2B6O16", "space_group": "P-1", "property": "core-level shift in X-ray photoemission", "of": {"line": "B 1s", "reference": "ZrB₂, in space group 191"}, "method": {"name": "r²SCAN without spin–orbit coupling, with a core electron taken out of one atom in a supercell of 54 atoms, and the valence electrons relaxed (ΔSCF). Our own script subtracts the reference crystal's result", "program": "VASP 6.6.1, with our DFT code and pydefect 0.10.1 for a charged supercell's images", "known_error": "In our tests on 16 lines of oxides with a gap, 11 shifts were 0.4 to 1.5 eV above the measured ones, by 1.1 on average, and the others, which were Ti's and those of the narrow-gap Bi₂O₂Se, were up to 0.8 below them."}, "notes": ["The hole leaves the supercell charged. The screening part includes a correction of +0.84 eV for its periodic images, with the electrons' permittivity of 2.8 to 2.9 that our DFT code gives in r²SCAN.", "Counted from the valence band's top, as the known error's measurements of such crystals are too, a shift tells as much of that top as of the atom's charge. Counted from the Fermi level, as most spectra are, the line would lie higher by up to that top's real distance from the conduction band. The top is r²SCAN's, whose error differs between kinds of state, so a small shift between two crystals with unlike tops may be the functional's.", "The sites of B are numbered as the structure lists them, and a value without a site is the mean over its atoms.", "A positive shift is a higher binding energy than the reference's. The initial-state part is from the level's depth in the ground state, and the screening part is positive where the hole is screened less well than in the reference. Satellites, vibrations and surfaces are left out.", "The level's depth is from the crystal's own cell, and the screening part from two runs of the supercell with the same settings, with the hole and without. There the hole's atom is a species of its own, and the others may have softer PAW files.", "The reference was calculated at its measured structure.", "The remaining notes are on the crystal's structure and ground state.", "The gap in r²SCAN is typically 20 to 30% too narrow, by our tests."], "values": {"binding_energy_from_the_valence_band_top_eV": 189.82, "binding_energy_shift_eV": 1.92, "initial_state_part_eV": -1.12, "screening_part_eV": 3.04, "binding_energy_from_the_valence_band_top_by_site_eV": {"B1": 190.21, "B2": 189.15, "B3": 190.09}, "binding_energy_shift_by_site_eV": {"B1": 2.31, "B2": 1.25, "B3": 2.19}, "initial_state_part_by_site_eV": {"B1": -0.72, "B2": -1.8, "B3": -0.83}, "screening_part_by_site_eV": {"B1": 3.03, "B2": 3.06, "B3": 3.03}, "counted_from": "the valence band's top", "reference_counted_from": "the Fermi level"}, "structure": {"cell": {"a": 5.032, "b": 7.572, "c": 8.547, "alpha": 77.17, "beta": 77.73, "gamma": 87.36}, "sites": [["Ba", "1a", 0, 0, 0], ["Ba", "2i", 0.1211, 0.5798, 0.7341], ["Si", "2i", 0.2589, 0.1738, 0.5595], ["B", "2i", 0.3167, 0.7597, 0.296], ["B", "2i", 0.469, 0.3047, 0.9755], ["B", "2i", 0.4787, 0.0916, 0.253], ["O", "2i", 0.0287, 0.7267, 0.3888], ["O", "2i", 0.2003, 0.3242, 0.9943], ["O", "2i", 0.2786, 0.972, 0.6724], ["O", "2i", 0.2847, 0.1783, 0.3665], ["O", "2i", 0.3551, 0.6391, 0.1784], ["O", "2i", 0.3655, 0.9451, 0.2048], ["O", "2i", 0.4041, 0.7715, 0.8954], ["O", "2i", 0.4987, 0.7057, 0.4147]], "relaxed_in": "r²SCAN", "starting_structure": "a measured one from the Crystallography Open Database"}, "ground_state": {"method": "r²SCAN", "program": "our DFT code", "energy_above_hull_meV_per_atom": 0, "magnetic_order": "none"}, "run_times": {"this_property": ["Our DFT code, r²SCAN DFPT permittivity and Born charges with their ground state (27 atoms, 36 k-points, further k-points of its own for the field's response): 19 s on 16 vCPUs (AMD EPYC).", "pydefect, image-charge correction: 1 s on 4 vCPUs (Intel Xeon).", "Its runs, timed or not, include those on its reference."]}}